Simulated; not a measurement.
{"material": "amorphous SiO₂/largely crystalline HfO₂ with an oxide layer of 75% C and 25% Al", "family": "dipole layers between amorphous silica and largely crystalline hafnia", "design": {"dopant": "C", "codopant": "Al", "share": 25}, "added_cations_1e14_per_cm2": {"Al": 1.81, "C": 5.44}, "method": "Learned potentials made this structure. NEP89 quenched the two films, and PET-MAD relaxed them, and then, with every mass set to 25 u, melted the middle of the stack at 5000 K, held it at 3200 K for 4.5 ps, cooled it to 1400 K in 9 ps and then to 100 K, and relaxed it. r²SCAN at 500 eV (PAW, Γ point, dipole correction) then relaxed it for up to 12 steps, towards 0.12 eV/Å. Atoms tagged 0 stayed where the potentials put them, and those tagged 2 moved as one body. The undoped stacks' and crystalline oxides' values were calculated beforehand in the DFT code, with the same PAW files. A threshold shift is the vacuum step of a blank, which is the same stack with a layer of HfO₂, less this stack's. In trials with C alone, no chain of bonds joined the silica to the hafnia in 12 of 16 cells. The shift of such a cell is that of two separate faces with the oxide between them, and not of a bonded gate stack. About half of the carbon was free CO₂.", "check_against_measurements": "This method missed its check: for six elements, differences between mean shifts were 0.32 V off, where 0.25 was allowed and predicting no change gives 0.44. That supports a large change's direction, and not its size. The other quantities are unchecked. Measured with Al alone, in other stacks: +40 mV for each 10¹⁴/cm² (Suarez-Segovia et al., IEEE Electron Device Letters), and +0.12 V for 0.56 nm of its oxide (Zheng et al., IEEE Transactions on Electron Devices, 2022). No measured shift was compared for C.", "limits": "There is no silicon channel, gate metal or fixed charge, and the layer was put at the interface by hand. The potentials have no explicit long-range electrostatics. PET-MAD's energies favour large dipoles more than r²SCAN's do, so it probably exaggerates differences between layers. The slab's free faces can set its gap. The melt's height is fixed by an assumed volume for each oxide, which the added thickness mostly repeats.", "note": "This is one small glass. Its step scatters from glass to glass by 0.6 to 1.2 V, depending on the layer, so only the mean of many is a prediction. A state's shares are as the DFT code divides it among the atoms, and another division would give other shares.", "zero_of_the_shifts": "The blank only adds HfO₂ to HfO₂, which should shift nothing, yet its vacuum step lies 0.26 ± 0.05 V from that of the stack with no layer, for an unknown cause. So the zero of these shifts is unsure by about that much, and those from the blank were mostly more negative than the measured ones.", "threshold_shift_of_all_cells_V": {"mean": -0.354, "standard_error": 0.119, "cells": 121, "mean_from_the_stack_with_no_layer": -0.088}, "r2SCAN": {"vacuum_step_hafnia_less_silica_eV": -1.589, "slab_gap_eV": 3.811, "highest_filled_state_shares": {"O": 0.94, "Si": 0.0, "Hf": 0.05, "C": 0.0, "Al": 0.0}, "lowest_empty_state_shares": {"O": 0.39, "Si": 0.0, "Hf": 0.61, "C": 0.0, "Al": 0.0}, "threshold_shift_V": 0.224, "largest_force_left_eV_per_angstrom": 0.104, "dopants": {"Al": {"effective_coordination_number": 3.89, "oxygen_bond_angstrom": 1.768, "share_of_its_oxygens_on_Si": 0.25, "share_of_its_oxygens_on_Hf": 0.5}, "C": {"effective_coordination_number": 2.47, "oxygen_bond_angstrom": 1.221, "share_of_its_oxygens_on_Si": 0.0, "share_of_its_oxygens_on_Hf": 0.47}}, "Si_O_Si_bridges": 45, "oxygens_on_one_Si": 6, "O_O_bonds": 0}, "structure_from_the_learned_potentials": {"cell_angstrom": [10.5, 10.5, 30.0], "elements": "O O O O O Si Si O Si Si Si Si O O O O O O Si O O O Si O Si Si O Si Si O O O O O O Si O O O O Si O O O O Si Si Si O O O Si Si Si O O O O O O O Si O O O Si O O Si Si O O Hf O O O Hf Hf O O O O Hf O O Hf O O Hf O Hf O O O Hf O O O O O Hf Hf O O O O O O O Hf O O O O O O O Hf Hf Hf Hf O O O O O Hf O O Hf Hf O O Hf Hf O O Hf Hf O Hf Hf O O O O O C O Al Al O O C C O O C C O C O O O O O O", "tags": "00011101110100101100001110110011101000110001010010101100001001111000111112211211212111211122221112222112222221121112112221112222221211211211122111111111111111111111111", "positions_angstrom": [[0.65, 7.372, 8.679], [7.923, 1.244, 8.907], [8.606, 9.774, 5.894], [4.176, 0.825, 12.329], [3.288, 9.842, 10.35], [7.873, 6.748, 10.066], [7.054, 9.508, 6.337], [6.625, 7.028, 11.022], [8.06, 2.814, 9.27], [5.184, 7.434, 11.632], [3.577, 5.791, 7.269], [4.641, 10.275, 11.144], [9.646, 9.429, 8.202], [1.666, 3.479, 5.342], [8.947, 7.953, 10.188], [0.365, 2.667, 7.44], [0.184, 4.354, 12.17], [2.412, 5.139, 11.168], [6.63, 6.561, 7.072], [2.725, 1.775, 6.964], [2.504, 6.864, 6.67], [7.392, 6.573, 8.517], [3.096, 1.945, 11.83], [1.757, 1.153, 11.362], [6.901, 3.718, 13.525], [6.426, 0.661, 8.645], [5.653, 0.409, 10.044], [9.245, 4.202, 11.466], [10.016, 9.482, 6.634], [9.395, 3.806, 5.57], [9.274, 3.046, 10.316], [8.689, 5.477, 10.649], [5.292, 9.027, 11.9], [0.58, 0.2, 6.451], [5.609, 3.822, 12.474], [1.262, 1.297, 7.454], [8.175, 3.65, 7.883], [7.003, 2.709, 5.643], [6.68, 3.131, 10.103], [3.963, 7.226, 10.547], [0.353, 3.848, 6.294], [1.536, 0.612, 8.882], [5.041, 6.431, 7.361], [4.94, 4.977, 10.198], [3.737, 4.37, 6.524], [7.127, 5.779, 15.932], [5.783, 1.675, 5.953], [3.136, 2.977, 5.958], [8.252, 3.844, 12.687], [4.432, 2.27, 5.226], [4.002, 2.676, 10.673], [7.929, 3.869, 6.296], [3.501, 5.727, 10.16], [1.789, 10.433, 10.293], [6.676, 9.743, 7.91], [6.801, 7.912, 6.167], [5.627, 1.62, 7.587], [6.175, 0.134, 5.511], [4.824, 6.613, 12.956], [0.434, 5.36, 6.91], [0.163, 8.031, 6.217], [10.228, 8.511, 9.401], [0.643, 9.312, 10.482], [6.648, 5.036, 14.513], [4.178, 5.813, 18.506], [0.928, 6.899, 7.123], [2.892, 5.455, 8.701], [7.207, 5.324, 6.185], [5.342, 3.585, 10.859], [1.748, 4.506, 12.491], [2.524, 3.082, 12.811], [7.091, 0.384, 18.249], [10.231, 2.038, 19.316], [1.52, 0.115, 22.762], [10.264, 8.22, 24.772], [6.893, 9.236, 21.124], [5.147, 7.272, 17.286], [3.267, 1.532, 23.245], [1.636, 2.768, 19.301], [10.01, 8.396, 20.898], [6.769, 0.162, 24.716], [10.226, 3.875, 20.722], [10.265, 6.78, 23.248], [2.152, 3.984, 17.066], [4.371, 3.484, 15.28], [8.228, 4.544, 20.616], [5.016, 7.895, 22.958], [2.19, 5.372, 13.762], [0.956, 9.836, 20.793], [6.164, 5.245, 17.154], [5.017, 9.368, 24.347], [8.528, 5.366, 22.762], [3.266, 0.162, 24.718], [8.513, 7.892, 22.96], [3.098, 1.195, 19.365], [1.138, 0.369, 19.115], [8.659, 5.498, 16.259], [6.763, 8.221, 24.774], [5.016, 2.646, 22.955], [6.768, 5.411, 24.717], [5.017, 4.118, 24.345], [1.798, 3.642, 21.065], [0.785, 5.719, 17.501], [10.269, 5.411, 24.722], [3.267, 5.413, 24.72], [3.267, 8.222, 24.772], [8.528, 0.115, 22.762], [1.519, 5.365, 22.763], [10.269, 0.16, 24.72], [4.107, 5.287, 14.234], [4.946, 0.433, 15.646], [8.517, 2.643, 22.96], [3.997, 6.123, 15.955], [8.75, 5.891, 19.211], [6.264, 4.024, 20.246], [1.516, 7.893, 22.961], [3.28, 4.768, 20.822], [4.338, 4.18, 17.274], [3.265, 6.782, 23.247], [6.764, 6.782, 23.248], [1.517, 9.368, 24.347], [5.11, 0.644, 19.861], [3.007, 1.95, 21.246], [10.44, 3.725, 17.65], [5.021, 0.119, 22.762], [10.269, 2.971, 24.769], [8.517, 9.366, 24.347], [6.765, 2.972, 24.771], [1.52, 2.643, 22.958], [1.519, 4.117, 24.347], [8.121, 8.045, 20.277], [3.269, 2.971, 24.772], [8.24, 2.735, 19.509], [4.88, 5.796, 20.397], [6.766, 1.533, 23.246], [4.225, 2.896, 18.816], [10.371, 1.131, 21.131], [8.52, 4.117, 24.346], [4.916, 9.141, 20.731], [9.294, 0.59, 18.102], [6.201, 2.194, 19.054], [10.268, 1.53, 23.245], [5.018, 5.368, 22.761], [3.797, 7.329, 21.107], [8.393, 9.108, 18.548], [1.086, 1.521, 15.679], [8.264, 10.425, 12.626], [8.244, 10.383, 18.292], [6.972, 6.44, 21.096], [9.52, 5.365, 17.718], [5.536, 2.113, 15.516], [1.454, 8.082, 18.957], [3.555, 0.528, 17.385], [0.477, 0.635, 15.243], [4.294, 10.359, 16.603], [6.685, 7.336, 16.008], [8.307, 8.257, 13.446], [8.288, 9.341, 13.038], [1.382, 8.319, 17.818], [5.591, 7.904, 19.204], [1.058, 4.454, 17.392], [10.369, 10.254, 14.801], [6.778, 2.362, 14.344], [1.314, 8.548, 16.693], [5.973, 2.646, 17.128], [2.982, 9.85, 20.52], [4.379, 9.084, 16.736]]}, "structure_after_r2SCAN": {"cell_angstrom": [10.5, 10.5, 30.0], "elements": "O O O O O Si Si O Si Si Si Si O O O O O O Si O O O Si O Si Si O Si Si O O O O O O Si O O O O Si O O O O Si Si Si O O O Si Si Si O O O O O O O Si O O O Si O O Si Si O O Hf O O O Hf Hf O O O O Hf O O Hf O O Hf O Hf O O O Hf O O O O O Hf Hf O O O O O O O Hf O O O O O O O Hf Hf Hf Hf O O O O O Hf O O Hf Hf O O Hf Hf O O Hf Hf O Hf Hf O O O O O C O Al Al O O C C O O C C O C O O O O O O", "tags": "00011101110100101100001110110011101000110001010010101100001001111000111112211211212111211122221112222112222221121112112221112222221211211211122111111111111111111111111", "positions_angstrom": [[0.65, 7.372, 8.679], [7.923, 1.244, 8.907], [8.606, 9.774, 5.894], [4.187, 0.867, 12.316], [3.278, 9.862, 10.371], [7.874, 6.756, 10.06], [7.054, 9.508, 6.337], [6.631, 7.063, 11.011], [8.064, 2.812, 9.263], [5.187, 7.454, 11.616], [3.577, 5.791, 7.269], [4.639, 10.294, 11.149], [9.646, 9.429, 8.202], [1.666, 3.479, 5.342], [8.959, 7.946, 10.183], [0.365, 2.667, 7.44], [0.202, 4.385, 12.13], [2.44, 5.192, 11.18], [6.63, 6.561, 7.072], [2.725, 1.775, 6.964], [2.504, 6.864, 6.67], [7.392, 6.573, 8.517], [3.101, 1.974, 11.805], [1.754, 1.183, 11.363], [6.924, 3.695, 13.47], [6.426, 0.661, 8.645], [5.648, 0.412, 10.038], [9.264, 4.205, 11.431], [10.016, 9.482, 6.634], [9.395, 3.806, 5.57], [9.296, 3.05, 10.285], [8.67, 5.473, 10.634], [5.274, 9.043, 11.913], [0.58, 0.2, 6.451], [5.614, 3.819, 12.444], [1.262, 1.297, 7.454], [8.175, 3.65, 7.883], [7.003, 2.709, 5.643], [6.684, 3.136, 10.085], [3.985, 7.255, 10.507], [0.353, 3.848, 6.294], [1.536, 0.612, 8.882], [5.041, 6.431, 7.361], [4.951, 4.994, 10.184], [3.737, 4.37, 6.524], [7.21, 5.764, 15.848], [5.783, 1.675, 5.953], [3.136, 2.977, 5.958], [8.279, 3.821, 12.645], [4.432, 2.27, 5.226], [3.997, 2.694, 10.634], [7.929, 3.869, 6.296], [3.518, 5.753, 10.148], [1.781, 10.453, 10.302], [6.676, 9.743, 7.91], [6.801, 7.912, 6.167], [5.627, 1.62, 7.587], [6.175, 0.134, 5.511], [4.82, 6.597, 12.915], [0.434, 5.36, 6.91], [0.163, 8.031, 6.217], [10.235, 8.516, 9.401], [0.643, 9.322, 10.485], [6.69, 5.013, 14.451], [4.311, 5.791, 18.45], [0.928, 6.899, 7.123], [2.892, 5.455, 8.701], [7.207, 5.324, 6.185], [5.344, 3.593, 10.827], [1.758, 4.545, 12.485], [2.56, 3.128, 12.788], [7.209, 0.374, 18.168], [10.346, 2.037, 19.227], [1.643, 0.089, 22.687], [10.388, 8.194, 24.697], [7.019, 9.202, 21.045], [5.238, 7.254, 17.212], [3.39, 1.506, 23.171], [1.749, 2.771, 19.23], [10.118, 8.407, 20.764], [6.892, 0.136, 24.642], [10.332, 3.887, 20.663], [10.388, 6.754, 23.174], [2.25, 3.981, 16.999], [4.437, 3.453, 15.222], [8.348, 4.536, 20.536], [5.139, 7.869, 22.884], [2.186, 5.387, 13.776], [1.072, 9.835, 20.709], [6.274, 5.229, 17.087], [5.14, 9.342, 24.272], [8.651, 5.34, 22.688], [3.39, 0.136, 24.644], [8.637, 7.866, 22.886], [3.214, 1.19, 19.294], [1.242, 0.37, 19.039], [8.75, 5.481, 16.138], [6.886, 8.195, 24.7], [5.139, 2.62, 22.88], [6.891, 5.385, 24.643], [5.14, 4.091, 24.271], [1.897, 3.624, 21.0], [0.875, 5.734, 17.334], [10.393, 5.385, 24.647], [3.39, 5.387, 24.645], [3.391, 8.196, 24.698], [8.651, 0.089, 22.688], [1.642, 5.339, 22.688], [10.392, 0.134, 24.645], [4.121, 5.249, 14.178], [5.009, 0.393, 15.575], [8.64, 2.617, 22.885], [4.084, 6.084, 15.898], [8.855, 5.878, 19.104], [6.378, 3.987, 20.199], [1.639, 7.867, 22.887], [3.396, 4.73, 20.777], [4.437, 4.164, 17.21], [3.388, 6.756, 23.173], [6.887, 6.756, 23.174], [1.64, 9.341, 24.273], [5.231, 0.633, 19.791], [3.117, 1.93, 21.172], [10.542, 3.747, 17.598], [5.145, 0.093, 22.687], [10.392, 2.944, 24.695], [8.64, 9.34, 24.273], [6.888, 2.946, 24.696], [1.643, 2.617, 22.884], [1.642, 4.09, 24.272], [8.212, 8.026, 20.146], [3.392, 2.945, 24.697], [8.358, 2.736, 19.436], [5.003, 5.722, 20.344], [6.889, 1.507, 23.172], [4.342, 2.884, 18.758], [10.492, 1.136, 21.052], [8.643, 4.091, 24.272], [5.041, 9.117, 20.631], [9.406, 0.615, 17.994], [6.32, 2.176, 18.975], [10.391, 1.504, 23.171], [5.141, 5.342, 22.686], [3.953, 7.3, 21.019], [8.54, 9.119, 18.434], [0.78, 1.498, 15.666], [8.194, 10.452, 12.094], [8.37, 10.389, 18.191], [7.097, 6.41, 21.013], [9.611, 5.372, 17.6], [5.594, 2.074, 15.453], [1.586, 8.149, 18.644], [3.641, 0.488, 17.328], [-0.044, 0.766, 15.294], [4.355, 10.316, 16.524], [6.762, 7.317, 15.92], [8.318, 8.433, 13.236], [8.255, 9.443, 12.668], [1.395, 8.523, 17.555], [5.76, 7.927, 19.089], [1.155, 4.47, 17.297], [9.635, 10.542, 14.911], [6.817, 2.327, 14.267], [1.205, 8.868, 16.47], [6.069, 2.621, 17.046], [3.094, 9.821, 20.432], [4.407, 9.038, 16.64]]}, "run_times": ["melt and quench of 2 cells with the learned potential PET-MAD, 64 runs (167 atoms): 2,160 to 5,905 s each on 4 vCPUs (AMD EPYC, Intel Xeon).", "r²SCAN relaxation, 125 runs (167 atoms): 148 to 845 s each on 16 vCPUs (AMD EPYC, Intel Xeon).", "HSE06 single point, 4 runs (167 atoms): 375 to 515 s each on 16 vCPUs (AMD EPYC)."]}